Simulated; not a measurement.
{"formula": "Cs2PbGeBr6", "space_group": "Fm-3m", "property": "electric field gradients and quadrupole couplings", "method": {"name": "r²SCAN+rVV10", "program": "dft", "known_error": "In our tests on 74 crystals, 83 quadrupole couplings of various elements lay typically 10% from the measured ones, and within 25% four times in five, though small ones can be far off."}, "notes": ["The gradients are for atoms at rest. Vzz is the tensor's principal value of largest size. A coupling is the size of eQVzz/h, for the isotope's tabulated quadrupole moment Q (Stone, IAEA, INDC(NDS)-0833, 2021).", "Spin–orbit coupling is left out, which can move the gradients at and beside Pb. In our tests it moved some heavy elements' by next to nothing, and Bi's in Bi₂Se₃ by over half.", "The remaining notes are on the crystal's structure and ground state.", "Without spin–orbit coupling, the gap in r²SCAN+rVV10 of a compound of Pb, Bi or Po can be far wider than the real one, as it is in PbTe and Bi₂Te₃.", "With spin–orbit coupling a gap in r²SCAN+rVV10 is usually too narrow, so it needn't be nearer the real one than the gap without."], "values": {"sites": {"Cs": {"Vzz_1e21_V_per_m2": 0.0}, "Pb": {"Vzz_1e21_V_per_m2": 0.0}, "Ge": {"Vzz_1e21_V_per_m2": 0.0}, "Br": {"Vzz_1e21_V_per_m2": 24.3, "asymmetry": 0.0, "Vzz_axis": "along ⟨100⟩ (along its bonds to Ge and Pb)", "isotope": "79Br", "quadrupole_coupling_size_MHz": 181, "highest_NQR_line_MHz": 90.5}}}, "structure": {"cell": {"a": 11.365}, "sites": [["Cs", "8c", 0.25, 0.25, 0.25], ["Pb", "4a", 0, 0, 0], ["Ge", "4b", 0.5, 0.5, 0.5], ["Br", "24e", 0.2588, 0, 0]], "relaxed_in": "r²SCAN+rVV10", "starting_structure": "a calculated one from the Alexandria database"}, "ground_state": {"method": "r²SCAN+rVV10", "program": "dft", "energy_above_hull_meV_per_atom": 22, "magnetic_order": "none"}, "notes_on_the_results": {"notes": ["Among the atoms of Br, Vzz lies along 3 different directions.", "By Löwdin's projections, Br's p orbital along the axis of Vzz holds 1.61 electrons, and the two across it 1.88 each on average. These counts move charge from anions to cations, so they compare only between sites with like neighbours, and to about 0.03 electron. In our tests such counts followed large changes of a gradient, but not always those of about 10%."]}, "run_times": {"this_property": ["r²SCAN+rVV10 single point with electric field gradients (10 atoms, 5×5×5 k-mesh): 17 s on 4 vCPUs (Intel Xeon).", "r²SCAN+rVV10 single point (10 atoms, 5×5×5 k-mesh): 21 s on 4 vCPUs (Intel Xeon).", "Together these used 2.5 vCPU-minutes."]}}